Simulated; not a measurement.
{"material": "amorphous SiO₂/largely crystalline HfO₂ with an oxide layer of 50% Ce and 50% Ti", "family": "dipole layers between amorphous silica and largely crystalline hafnia", "design": {"dopant": "Ti", "codopant": "Ce", "share": 50}, "added_cations_1e14_per_cm2": {"Ce": 3.63, "Ti": 3.63}, "method": "Learned potentials made this structure. NEP89 quenched the two films, and PET-MAD relaxed them, and then, with every mass set to 25 u, melted the middle of the stack at 5000 K, held it at 3200 K for 4.5 ps, cooled it to 1400 K in 9 ps and then to 100 K, and relaxed it. r²SCAN at 500 eV (PAW, Γ point, dipole correction) then relaxed it for up to 12 steps, towards 0.12 eV/Å. Atoms tagged 0 stayed where the potentials put them, and those tagged 2 moved as one body. The undoped stacks' and crystalline oxides' values were calculated beforehand in the DFT code, with the same PAW files. A threshold shift is the vacuum step of a blank, which is the same stack with a layer of HfO₂, less this stack's.", "check_against_measurements": "This method missed its check: for six elements, differences between mean shifts were 0.32 V off, where 0.25 was allowed and predicting no change gives 0.44. That supports a large change's direction, and not its size. The other quantities are unchecked. No measured shift was compared for Ce. Measured with Ti alone, in other stacks: about +0.25 V for 1 nm of its oxide (Maeng et al., Applied Physics Letters 96, 082905, 2010).", "limits": "There is no silicon channel, gate metal or fixed charge, and the layer was put at the interface by hand. The potentials have no explicit long-range electrostatics. PET-MAD's energies favour large dipoles more than r²SCAN's do, so it probably exaggerates differences between layers. The slab's free faces can set its gap. The melt's height is fixed by an assumed volume for each oxide, which the added thickness mostly repeats.", "note": "This is one small glass. Its step scatters from glass to glass by 0.6 to 1.2 V, depending on the layer, so only the mean of many is a prediction. A state's shares are as the DFT code divides it among the atoms, and another division would give other shares.", "zero_of_the_shifts": "The blank only adds HfO₂ to HfO₂, which should shift nothing, yet its vacuum step lies 0.26 ± 0.05 V from that of the stack with no layer, for an unknown cause. So the zero of these shifts is unsure by about that much, and those from the blank were mostly more negative than the measured ones.", "threshold_shift_of_all_cells_V": {"mean": -0.348, "standard_error": 0.055, "cells": 124, "mean_from_the_stack_with_no_layer": -0.085}, "r2SCAN": {"vacuum_step_hafnia_less_silica_eV": -0.643, "slab_gap_eV": 1.238, "highest_filled_state_shares": {"O": 0.95, "Si": 0.0, "Hf": 0.04, "Ti": 0.0, "Ce": 0.0}, "lowest_empty_state_shares": {"O": 0.04, "Si": 0.0, "Hf": 0.0, "Ti": 0.0, "Ce": 0.96}, "threshold_shift_V": -0.95, "largest_force_left_eV_per_angstrom": 0.116, "dopants": {"Ce": {"effective_coordination_number": 5.09, "oxygen_bond_angstrom": 2.232, "share_of_its_oxygens_on_Si": 0.37, "share_of_its_oxygens_on_Hf": 0.42}, "Ti": {"effective_coordination_number": 4.31, "oxygen_bond_angstrom": 1.853, "share_of_its_oxygens_on_Si": 0.28, "share_of_its_oxygens_on_Hf": 0.44}}, "Si_O_Si_bridges": 40, "oxygens_on_one_Si": 16, "O_O_bonds": 0}, "structure_from_the_learned_potentials": {"cell_angstrom": [10.5, 10.5, 29.0], "elements": "O O O Si O O Si O O Si Si Si O O Si Si O Si O Si O Si Si Si O O Si O Si O O O Si Si O O Si O O Si O O Si O O O O O O O O O O Si O Si Si O O Si O O O O O O O O Si O O O O O O O Hf Hf Hf Hf Hf Hf O Hf O Hf O O O O Hf O Hf O O O Hf O O Hf O O O O O O Hf Hf O O O O Hf Hf O O O O O O O O O O Hf O O O O O Hf Hf Hf Hf O Hf O Hf O O O O O Hf Ti Ti O O Ce O O O Ce O O Ce O Ti O O Ti O Ce O O O O O", "tags": "100100001000001110111101111100100010100001000010111100110001100001110101211222212111111212221122221122111111212121212111212221212211222212121221111111111111111111111111", "positions_angstrom": [[5.31, 1.578, 11.902], [1.394, 6.51, 7.378], [8.62, 4.161, 5.12], [9.837, 7.392, 10.991], [8.257, 10.079, 8.66], [5.277, 7.773, 5.592], [3.845, 8.242, 6.16], [9.301, 0.424, 6.559], [5.278, 6.878, 14.388], [4.896, 7.31, 8.871], [1.675, 0.043, 8.746], [8.517, 4.153, 8.248], [9.757, 8.275, 7.292], [2.667, 0.768, 7.709], [8.395, 9.776, 10.23], [6.709, 1.583, 11.099], [10.352, 5.414, 14.956], [6.628, 7.547, 6.446], [4.247, 6.047, 9.678], [0.629, 0.581, 11.236], [3.927, 2.176, 9.779], [6.219, 6.313, 18.028], [4.367, 3.67, 6.163], [5.496, 8.177, 11.692], [9.527, 6.017, 11.741], [2.915, 6.59, 15.471], [6.466, 6.674, 13.356], [0.183, 8.173, 12.167], [2.022, 5.938, 5.995], [6.277, 7.185, 8.013], [5.304, 8.356, 10.097], [3.202, 4.806, 6.029], [3.911, 0.792, 6.698], [8.727, 9.536, 7.21], [6.48, 2.305, 9.623], [3.847, 7.892, 7.764], [0.701, 9.126, 13.401], [3.892, 2.138, 5.74], [4.679, 3.568, 7.752], [0.535, 7.675, 8.098], [0.061, 2.708, 6.289], [9.784, 10.345, 10.775], [7.195, 4.681, 5.791], [7.486, 8.92, 6.378], [1.434, 8.998, 8.342], [0.747, 5.16, 5.278], [8.489, 8.196, 10.533], [3.81, 9.864, 5.918], [0.151, 7.153, 9.595], [7.145, 0.011, 10.947], [4.3, 8.715, 12.583], [1.016, 0.094, 12.752], [7.202, 4.192, 7.329], [10.064, 4.243, 5.94], [6.856, 8.115, 12.625], [4.161, 5.573, 11.263], [5.148, 2.332, 8.681], [7.341, 6.294, 5.73], [0.371, 0.977, 8.545], [4.04, 2.456, 11.386], [1.91, 0.136, 10.332], [2.702, 7.331, 5.406], [9.688, 4.899, 7.391], [8.979, 2.593, 8.365], [5.714, 4.137, 5.313], [5.529, 6.382, 11.86], [4.488, 4.028, 11.455], [8.363, 4.71, 9.721], [9.943, 1.676, 7.413], [2.91, 6.045, 12.122], [5.21, 1.019, 7.694], [2.796, 2.152, 12.321], [9.904, 1.123, 23.88], [1.169, 10.114, 18.264], [4.574, 10.163, 18.186], [1.155, 3.516, 21.864], [2.907, 4.934, 22.345], [1.154, 2.271, 23.451], [8.16, 7.516, 23.455], [6.08, 9.584, 16.693], [6.407, 4.935, 22.344], [8.117, 3.7, 19.494], [7.585, 5.65, 13.798], [6.261, 3.068, 16.559], [0.851, 2.032, 18.801], [9.753, 6.177, 18.324], [5.673, 7.626, 17.212], [8.166, 8.765, 21.872], [7.956, 9.085, 18.043], [1.156, 6.044, 22.064], [9.907, 10.18, 22.358], [1.158, 8.766, 21.871], [1.39, 3.773, 19.625], [9.776, 7.462, 19.925], [9.91, 8.812, 23.834], [2.906, 8.814, 23.828], [8.156, 2.269, 23.45], [2.904, 3.566, 23.82], [3.278, 2.332, 19.655], [7.769, 8.246, 19.85], [9.905, 3.565, 23.825], [4.655, 0.796, 22.061], [9.971, 10.069, 20.149], [6.413, 9.785, 20.286], [2.887, 7.719, 19.162], [9.522, 0.431, 16.875], [4.686, 3.806, 19.707], [8.457, 5.108, 15.623], [4.658, 6.048, 22.056], [2.975, 4.861, 20.257], [6.404, 3.565, 23.815], [0.699, 4.199, 12.528], [2.904, 10.182, 22.354], [9.397, 8.82, 16.49], [2.911, 6.371, 23.873], [6.464, 4.557, 20.348], [8.158, 0.792, 22.065], [8.667, 1.844, 19.308], [6.166, 2.918, 18.531], [4.546, 9.355, 15.391], [2.906, 1.126, 23.876], [6.659, 5.212, 16.734], [1.154, 0.794, 22.066], [4.653, 3.522, 21.861], [6.405, 10.183, 22.353], [4.856, 5.415, 18.394], [6.408, 6.372, 23.872], [8.845, 6.882, 16.518], [8.162, 3.516, 21.863], [8.158, 6.045, 22.061], [2.797, 0.766, 18.505], [4.613, 8.876, 19.77], [4.654, 2.271, 23.445], [4.659, 7.518, 23.451], [9.906, 6.37, 23.877], [9.907, 4.931, 22.349], [7.723, 6.296, 18.816], [1.158, 7.517, 23.456], [7.821, 2.35, 11.968], [6.409, 8.814, 23.825], [2.842, 9.996, 20.255], [4.657, 8.77, 21.869], [6.403, 1.125, 23.874], [1.011, 8.653, 19.617], [2.964, 3.008, 16.05], [9.98, 0.791, 18.686], [7.874, 3.164, 15.338], [0.296, 2.143, 11.352], [8.512, 1.027, 14.943], [8.964, 4.328, 17.645], [10.136, 1.992, 14.081], [7.68, 9.401, 15.437], [1.44, 5.856, 13.812], [10.162, 9.312, 14.624], [2.848, 1.327, 16.582], [2.905, 6.256, 17.579], [4.646, 3.314, 15.544], [1.188, 2.579, 13.187], [5.904, 7.352, 19.664], [6.56, 1.074, 16.27], [3.876, 8.116, 14.368], [2.764, 3.925, 17.594], [9.232, 3.928, 11.506], [1.967, 3.561, 14.592], [0.388, 7.83, 17.669], [9.906, 4.556, 20.139], [1.086, 5.411, 18.468], [1.99, 8.341, 13.949]]}, "structure_after_r2SCAN": {"cell_angstrom": [10.5, 10.5, 29.0], "elements": "O O O Si O O Si O O Si Si Si O O Si Si O Si O Si O Si Si Si O O Si O Si O O O Si Si O O Si O O Si O O Si O O O O O O O O O O Si O Si Si O O Si O O O O O O O O Si O O O O O O O Hf Hf Hf Hf Hf Hf O Hf O Hf O O O O Hf O Hf O O O Hf O O Hf O O O O O O Hf Hf O O O O Hf Hf O O O O O O O O O O Hf O O O O O Hf Hf Hf Hf O Hf O Hf O O O O O Hf Ti Ti O O Ce O O O Ce O O Ce O Ti O O Ti O Ce O O O O O", "tags": "100100001000001110111101111100100010100001000010111100110001100001110101211222212111111212221122221122111111212121212111212221212211222212121221111111111111111111111111", "positions_angstrom": [[5.296, 1.653, 11.921], [1.394, 6.51, 7.378], [8.62, 4.161, 5.12], [9.861, 7.498, 10.983], [8.257, 10.079, 8.66], [5.277, 7.773, 5.592], [3.845, 8.242, 6.16], [9.301, 0.424, 6.559], [5.252, 7.21, 14.343], [4.896, 7.31, 8.871], [1.675, 0.043, 8.746], [8.517, 4.153, 8.248], [9.757, 8.275, 7.292], [2.667, 0.768, 7.709], [8.372, 9.87, 10.237], [6.689, 1.632, 11.109], [10.31, 5.762, 14.757], [6.628, 7.547, 6.446], [4.295, 6.04, 9.659], [0.57, 0.818, 11.139], [3.932, 2.23, 9.789], [6.197, 6.91, 17.855], [4.367, 3.67, 6.163], [5.466, 8.357, 11.608], [9.546, 6.177, 11.818], [2.856, 6.947, 15.312], [6.421, 6.924, 13.312], [0.244, 8.362, 12.081], [2.022, 5.938, 5.995], [6.277, 7.185, 8.013], [5.277, 8.436, 10.017], [3.202, 4.806, 6.029], [3.911, 0.792, 6.698], [8.727, 9.536, 7.21], [6.478, 2.345, 9.63], [3.847, 7.892, 7.764], [0.669, 9.417, 13.285], [3.892, 2.138, 5.74], [4.679, 3.568, 7.752], [0.535, 7.675, 8.098], [0.061, 2.708, 6.289], [9.682, 10.576, 10.81], [7.195, 4.681, 5.791], [7.486, 8.92, 6.378], [1.434, 8.998, 8.342], [0.747, 5.16, 5.278], [8.523, 8.299, 10.54], [3.81, 9.864, 5.918], [0.155, 7.165, 9.599], [7.068, 0.053, 10.913], [4.268, 8.95, 12.447], [0.898, 0.415, 12.695], [7.202, 4.192, 7.329], [10.064, 4.243, 5.94], [6.821, 8.333, 12.533], [4.204, 5.662, 11.257], [5.148, 2.332, 8.681], [7.341, 6.294, 5.73], [0.371, 0.977, 8.545], [4.057, 2.554, 11.384], [1.853, 0.189, 10.336], [2.702, 7.331, 5.406], [9.688, 4.899, 7.391], [8.979, 2.593, 8.365], [5.714, 4.137, 5.313], [5.525, 6.542, 11.843], [4.526, 4.122, 11.485], [8.402, 4.697, 9.744], [9.943, 1.676, 7.413], [2.954, 6.245, 12.038], [5.21, 1.019, 7.694], [2.795, 2.28, 12.298], [9.81, 1.835, 23.646], [1.113, 10.758, 17.999], [4.502, 10.765, 17.945], [1.061, 4.228, 21.63], [2.813, 5.645, 22.111], [1.061, 2.982, 23.218], [8.067, 8.227, 23.221], [5.988, 10.149, 16.488], [6.313, 5.646, 22.11], [8.021, 4.334, 19.34], [7.54, 5.916, 13.748], [6.186, 3.625, 16.369], [0.79, 2.689, 18.45], [9.742, 6.78, 18.215], [5.666, 8.203, 17.009], [8.072, 9.476, 21.638], [7.885, 9.711, 17.818], [1.062, 6.756, 21.83], [9.814, 10.891, 22.124], [1.064, 9.477, 21.637], [1.29, 4.342, 19.476], [9.737, 8.129, 19.764], [9.817, 9.523, 23.6], [2.812, 9.525, 23.594], [8.062, 2.98, 23.216], [2.81, 4.278, 23.586], [3.087, 2.97, 19.529], [7.708, 8.917, 19.647], [9.811, 4.276, 23.591], [4.562, 1.507, 21.827], [9.909, 10.776, 19.885], [6.334, 10.471, 20.047], [2.804, 8.355, 18.994], [9.477, 1.019, 16.562], [4.559, 4.43, 19.455], [8.494, 5.591, 15.575], [4.564, 6.76, 21.822], [2.843, 5.53, 19.992], [6.31, 4.276, 23.582], [0.871, 4.481, 12.226], [2.81, 10.893, 22.12], [9.339, 9.363, 16.322], [2.817, 7.082, 23.639], [6.349, 5.19, 20.106], [8.064, 1.503, 21.831], [8.598, 2.498, 19.016], [6.003, 3.475, 18.326], [4.49, 9.796, 15.185], [2.812, 1.837, 23.642], [6.613, 5.737, 16.622], [1.06, 1.505, 21.833], [4.56, 4.233, 21.627], [6.312, 10.894, 22.119], [4.809, 6.116, 18.276], [6.314, 7.083, 23.638], [8.857, 7.414, 16.347], [8.068, 4.228, 21.629], [8.065, 6.756, 21.827], [2.715, 1.42, 18.286], [4.549, 9.527, 19.562], [4.561, 2.983, 23.212], [4.565, 8.229, 23.217], [9.813, 7.081, 23.643], [9.814, 5.643, 22.115], [7.693, 6.936, 18.641], [1.064, 8.228, 23.222], [7.788, 2.369, 12.024], [6.315, 9.525, 23.591], [2.764, 10.674, 20.013], [4.563, 9.482, 21.635], [6.31, 1.836, 23.64], [0.953, 9.341, 19.416], [3.056, 3.604, 15.826], [9.913, 1.448, 18.382], [7.889, 3.634, 15.272], [0.322, 2.394, 11.131], [8.342, 1.564, 14.694], [8.92, 4.922, 17.519], [9.98, 2.644, 13.666], [7.626, 9.99, 15.222], [1.382, 6.232, 13.59], [10.098, 9.571, 14.462], [2.906, 1.936, 16.36], [2.851, 6.821, 17.451], [4.697, 3.823, 15.155], [1.23, 2.94, 13.061], [5.868, 8.032, 19.486], [6.464, 1.63, 16.037], [3.861, 8.462, 14.249], [3.09, 4.499, 17.408], [9.24, 4.037, 11.618], [1.898, 4.003, 14.444], [0.349, 8.424, 17.529], [9.822, 5.243, 19.936], [1.008, 5.81, 18.086], [1.986, 8.699, 13.833]]}, "run_times": ["melt and quench of 2 cells with the learned potential PET-MAD, 64 runs (168 atoms): 2,435 to 5,540 s each on 4 vCPUs (AMD EPYC, Intel Xeon).", "r²SCAN relaxation, 128 runs (168 atoms): 388 to 6,854 s each on 16 vCPUs (AMD EPYC, Intel Xeon).", "HSE06 single point, 3 runs (168 atoms): 588 to 840 s each on 16 vCPUs (AMD EPYC)."]}